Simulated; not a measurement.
{"formula": "ZrSb2", "space_group": "Pnnm", "property": "relaxed structure and formation energy", "method": {"name": "r²SCAN", "program": "dft", "known_error": "On compounds other than oxides and halides in our tests, it missed measured formation enthalpies by 0.06 eV per atom and volumes by 1.6% on average. Its competing phases and elements may have used one too. Put on one zero, their energies agreed within 0.13 meV per atom in nine of ten, but about one magnetic run in fifty ended in another state."}, "notes": ["A learned potential took the relaxation's first steps, and DFT finished it. No distortion of lower symmetry was looked for, except any that an order of spins or orbitals brings, so the crystal may be unstable against one.", "The values with spin–orbit coupling rest on a further run, with no atom moved. All the others leave it out.", "The hull is built from a list of measured and predicted phases of these elements, in the same method. Most of those were relaxed by a learned potential and then loosely by DFT, which in a few left the potential's cell as it was.", "In our tests the cohesive energies of 22 transition metals missed by 0.4 eV per atom on average, and a compound carries its elements' errors in proportion.", "The states at the Fermi level are averaged over about 0.1 eV.", "A label such as Zr1 counts that element's sites, in the structure's order.", "The formation energy is relative to ω-Zr (lower in r²SCAN than its usual form) and rhombohedral Sb."], "values": {"formation_energy_eV_per_atom": -0.637, "energy_above_hull_meV_per_atom": 0, "cohesive_energy_eV_per_atom": 4.23, "band_gap_eV": 0.0, "states_at_fermi_level_per_eV_per_atom": 0.17, "unenhanced_sommerfeld_coefficient_mJ_per_K2_per_mol_of_atoms": 0.4, "density_g_per_cm3": 7.48, "volume_Å3_per_atom": 24.77, "magnetic_order": "none", "formation_energy_with_spin_orbit_eV_per_atom": -0.637, "band_gap_with_spin_orbit_eV": 0.0, "states_at_fermi_level_with_spin_orbit_per_eV_per_atom": 0.17, "dimensions_of_bonding": 3, "is_polar": false, "nearest_neighbours_Å": {"Sb–Sb": 2.92, "Zr–Sb": 2.96}, "neighbours": {"Zr1": "9 Sb (8 at 2.96 to 3.06 and 1 at 3.46 Å)", "Zr2": "8 Sb at 3.01 to 3.05 Å and 1 Zr at 3.40 Å", "Sb1": "3 Sb (1 at 2.92 and 2 at 3.09 Å) and 3 Zr (2 at 3.02 and 1 at 3.06 Å)", "Sb2": "4 Zr (2 at 2.98, 1 at 3.03 and 1 at 3.05 Å) and 4 Sb (2 at 3.09 and 2 at 3.11 Å)", "Sb3": "4 Zr (1 at 3.02, 2 at 3.03 and 1 at 3.46 Å) and 2 Sb at 3.11 Å", "Sb4": "6 Zr (2 at 2.96, 2 at 3.01 and 2 at 3.04 Å) and 1 Sb at 3.10 Å"}, "lowest_mixture_of_other_formulas": [{"formula": "Zr5Sb9", "space_group": "P4/n", "share_of_atoms": 0.933, "formation_energy_eV_per_atom": -0.663, "structure_is_by_analogy": true}, {"formula": "Sb", "share_of_atoms": 0.067}], "energy_above_that_mixture_meV_per_atom": -18}, "measured": ["Measured at an unlisted temperature: a = 9.967 Å, b = 14.968 Å and c = 3.881 Å (Acta Chemica Scandinavica 26, 1633, 1972; COD 1540268). The relaxed volume is 2.7% larger. In the measured cell, the relaxed fractional coordinates put every atom within 0.05 Å of its measured place.", "Measured: volume 24.13 Å³/atom (diffraction)."], "structure": {"cell": {"a": 10.059, "b": 15.064, "c": 3.924}, "sites": [["Zr", "4g", 0.0198, 0.2509, 0], ["Zr", "4g", 0.1689, 0.5071, 0], ["Sb", "4g", 0.1163, 0.0582, 0], ["Sb", "4g", 0.2714, 0.6978, 0], ["Sb", "4g", 0.3366, 0.3408, 0], ["Sb", "4g", 0.4883, 0.8976, 0]], "relaxed_in": "r²SCAN", "before_relaxation": {"source": "a measured one from the Crystallography Open Database", "space_group": "Pnnm", "cell": {"a": 9.967, "b": 14.968, "c": 3.881}, "sites": [["Zr", "4g", 0.0231, 0.2491, 0], ["Zr", "4g", 0.1723, 0.5067, 0], ["Sb", "4g", 0.1145, 0.0586, 0], ["Sb", "4g", 0.268, 0.6986, 0], ["Sb", "4g", 0.3393, 0.3431, 0], ["Sb", "4g", 0.4895, 0.8978, 0]]}}, "notes_on_the_results": {"notes": ["Another structure of this formula, one built by analogy with a form of ZrAs₂, in space group Pnma, lies 7 meV per atom above the crystal.", "The relaxed crystal is itself among the listed phases, one from the Materials Project, and the Materials Project or the COD lists a sample in its space group.", "No lower state came from starting with parallel spins."]}, "run_times": {"relaxation_and_ground_state": ["r²SCAN single point, 2 runs (24 atoms): 31 s (60 k-points, light settings) and 73 s (20 k-points, spin-polarised) on 4 vCPUs (AMD EPYC).", "r²SCAN single point, 3 runs (24 atoms): from 20 s (60 k-points, spin-polarised, light settings) to 23 s (168 k-points) on 16 vCPUs (AMD EPYC), summing to 65 s.", "r²SCAN relaxation (24 atoms, 72 k-points, 5 steps): 28 s on 16 vCPUs (AMD EPYC).", "r²SCAN single point with band energies (24 atoms, 72 k-points, bands at 108 k-points): 54 s on 16 vCPUs (AMD EPYC).", "r²SCAN single point with density of states (24 atoms, 32 k-points, 256-point k-mesh for the density of states): 23 s on 16 vCPUs (AMD EPYC).", "r²SCAN+SOC single point with density of states (24 atoms, 32 k-points, 256-point k-mesh for the density of states): 1.8 min on 16 vCPUs (AMD EPYC).", "Together these used 81 vCPU-minutes."]}}